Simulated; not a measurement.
{"formula": "OsSbSe", "space_group": "P2_1/c", "property": "point defect", "of": {"defect": "interstitial H"}, "method": {"name": "DD-RSH-CAM supercell at one k-point, with the atoms held where r²SCAN left them after a search in PBEsol, and corrected for its size", "program": "VASP 6.6.1, with our DFT code for the band gap and the permittivities, and pydefect 0.10.1 for the correction"}, "notes": ["Charges from +1 to −1 were calculated, in a supercell of 48 atoms whose images lie 9.5 Å apart. There, at one mean-value k-point, away from Γ, VASP relaxed 15 defect structures with PBEsol, and then, with r²SCAN, the best at each charge that the defect held. A relaxation stops, often at its first step in the second functional, once it is predicted to gain under 4 meV more in the first or 8 meV in the second, and that gain is counted. One that runs out of steps may have up to 50 meV left. The size correction (after Kumagai and Oba) uses a static permittivity of 24 to 26 by axis.", "This method has missed carriers that trap themselves on low-spin Co in its oxides, so it may miss one on Os here, and a level near a band edge may in truth be deeper.", "Only its likeliest places were calculated, so a lower one may have been missed. Only the nearest neighbours are listed, so longer bonds may be left out.", "The remaining notes are on the crystal's structure and ground state.", "The gap in r²SCAN is typically 20 to 30% too narrow, by our tests.", "With spin–orbit coupling a gap in r²SCAN is usually too narrow, so it needn't be nearer the real one than the gap without."], "caution": "Some of these results are doubtful; see the notes after them.", "structure": {"cell": {"a": 6.414, "b": 6.338, "c": 6.454, "beta": 112.8}, "sites": [["Os", "4e", 0.2131, 0.0053, 0.2001], ["Sb", "4e", 0.3553, 0.635, 0.121], ["Se", "4e", 0.1502, 0.1331, 0.8175]], "relaxed_in": "r²SCAN", "starting_structure": "a calculated one from the Materials Project"}, "values": {"host_band_gap_eV": 1.62, "stable_charges": [1, 0, -1], "transition_levels": [{"charges": "+1/0", "above_valence_band_eV": 1.13, "below_conduction_band_eV": 0.49}, {"charges": "0/-1", "above_valence_band_eV": 1.16, "below_conduction_band_eV": 0.47}]}, "ground_state": {"method": "r²SCAN", "program": "our DFT code", "energy_above_hull_meV_per_atom": 0, "magnetic_order": "none"}, "notes_on_the_results": {"notes": ["VASP then ran DD-RSH-CAM on three of the defect's structures and on the perfect cell, with the atoms held. Those are the states that were stable in r²SCAN or might become so, and the hybrid hasn't tested any other charge. The valence-band top is the perfect cell's highest level, moved by r²SCAN's step from its k-point to the true top, and the gap of 1.6 eV is DD-RSH-CAM's by our DFT code. These values leave out spin–orbit coupling, which narrows the ground state's gap by 0.12 eV. DD-RSH-CAM's share of exact exchange falls from 100% at short range to 6% at long range, which is the inverse of the crystal's electronic permittivity, and is half way between at 0.3 Å. Where a band edge is made of d levels whose shell isn't full, DD-RSH-CAM's gap can be far too wide: by 1 to 3 eV in the monoxides from MnO to NiO (Liu et al., 2020, J. Phys.: Condens. Matter 32, 015502). In our tests it is 0.7 eV too wide in TiO₂, whose shell is empty, and in LiCoO₂, whose cobalt has no moment, it is 6.5 eV where HSE06 gives 4.2.", "As the Fermi level rises through the gap, the defect's charge goes from +1 to 0, then −1. (+1/0) lies 1.13 eV above the valence-band top and 0.49 eV below the conduction-band bottom. (0/−1) lies 1.16 eV above the valence-band top and 0.47 eV below the conduction-band bottom.", "Counting from the valence-band top, the study from r²SCAN's energies, in HSE06's gap of 1.8 eV, has (+1/0) at 1.33 eV; (0/−1) at 1.35 eV. That puts (+1/0) 0.46 eV and (0/−1) 0.44 eV below HSE06's conduction-band bottom.", "At a charge of +1, it has 1 Os at 1.61 Å. At a charge of 0, with one unpaired electron and 55% of the atoms' spin on two Os, it has 1 Os at 1.60 Å. At a charge of −1, it has 1 Os at 1.59 Å.", "The charge 0 is stable by only 0.02 eV, which is within this method's error, so it may not be stable at all."], "on_the_method": {"known_error": "This sort of defect wasn't checked systematically, but donors' levels deeper than 0.1 eV were 0.4 eV from measured ones on average, and anion vacancies' 0.2 eV."}}, "run_times": {"this_property": ["Our DFT code, r²SCAN DFPT permittivity and Born charges with their ground state (12 atoms, 96 k-points, further k-points of its own for the field's response): 62 s on 16 vCPUs (AMD EPYC).", "Our DFT code, RPA@r²SCAN dielectric matrix at one q-point with its ground state (12 atoms, 4 k-points, 1,009 empty bands, 150 eV screening cutoff): 23 s on 16 vCPUs (AMD EPYC).", "Our DFT code, DD-RSH-CAM single point (12 atoms, 72 k-points): 3.2 min on 16 vCPUs (Intel Xeon).", "Our DFT code, DD-RSH-CAM's screened stand-in single point with band energies (12 atoms, 72 k-points, bands at 7 k-points): 7.2 min on 16 vCPUs (Intel Xeon).", "Our DFT code, r²SCAN single point (12 atoms, 40 k-points): 10 s on 4 vCPUs (Intel Xeon).", "Our DFT code, HSE06 single point with band energies (12 atoms, 72 k-points, bands at 7 k-points): 4.8 min on 16 vCPUs (Intel Xeon).", "Our DFT code, r²SCAN single point with band energies (12 atoms, 80 k-points, bands at 4 k-points): 17 s on 4 vCPUs (Intel Xeon).", "Our DFT code, r²SCAN DFPT Γ-point phonons, permittivity and Born charges with their ground state (12 atoms, 96 k-points, further k-points of its own for the field's response): 1.8 min on 16 vCPUs (Intel Xeon).", "pydefect, finite-size charge corrections, 17 runs: 2 to 3 s each on 4 vCPUs (AMD EPYC), summing to 42 s.", "Its runs, timed or not, include those on the perfect crystal, and the semilocal search for the defect's structures."]}}